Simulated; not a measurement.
{"formula": "CsCuF4", "space_group": "I4/mcm", "property": "phonon spectrum", "method": {"name": "harmonic phonons by finite displacements in r²SCAN", "program": "Our DFT code for the forces and phonopy 4.13 for the interpolation, with our own scripts for the force constants and sums", "known_error": "In our tests of r²SCAN, 11 of 136 crystals with a measured structure had an imaginary mode, and in 7 crystals whose lowest mode was at 20i to 73i cm⁻¹, VASP's lay within 9 cm⁻¹ of it."}, "notes": ["The force constants are from frozen waves at 4 distinct wavevectors, on a superlattice that is at least 12 Å across.", "The LO–TO splitting is from Born charges and ε∞ found by perturbation theory in our DFT code with r²SCAN.", "The optical frequencies at Γ are without the shift of the longitudinal modes.", "The zone's boundary is listed only where a wave doubles the cell.", "The dispersion's lines are in the reciprocal axes of the conventional cell, and run from Γ up to the wave that doubles the primitive cell. A point with * is interpolated, which is least sure for the lowest branches, and can make a real mode imaginary. At ζ = 0 the longitudinal modes have their shift for that direction.", "A negative frequency is an imaginary one.", "Wavevectors q are in the reciprocal axes of the conventional cell.", "The remaining notes are on the crystal's structure and ground state.", "A real form can lie above another if it is made at high pressure or temperature. DFT can also misrank two forms, as r²SCAN puts rutile above anatase, and hcp Co above bcc.", "In our tests on oxides and fluorides of Cu or Ag that is beyond divalent, the gap in r²SCAN was typically 45 to 65% narrower than HSE06's, which may itself be too wide."], "caution": "Some of these results are doubtful; see the notes after them.", "values": {"has_imaginary_modes": true, "most_imaginary_frequency_cm-1": -50, "most_imaginary_at": "Γ", "highest_frequency_cm-1": 711, "optical_frequencies_at_gamma_cm-1": [-50, -50, 48, 48, 53, 70, 75, 75, 89, 89, 100, 104, 114, 114, 134, 162, 182, 277, 277, 292, 301, 303, 306, 306, 306, 523, 523, 582, 583, 666, 672, 672, 675], "highest_longitudinal_frequency_at_gamma_cm-1": 711, "frequencies_at_zone_boundary_cm-1": {"q = (1/2, 1/2, 0)": [-50, -41, -5, 29, 35, 44, 46, 59, 63, 70, 79, 83, 90, 98, 116, 117, 122, 125, 168, 170, 278, 283, 296, 298, 304, 305, 308, 308, 523, 530, 582, 583, 670, 672, 673, 684], "q = (1/2, 0, 1/2)": [-46, -46, 32, 32, 38, 38, 56, 56, 69, 69, 80, 80, 88, 88, 117, 117, 125, 125, 171, 171, 281, 281, 297, 297, 305, 305, 308, 308, 525, 525, 582, 582, 672, 672, 681, 681], "q = (0, 0, 1)": [-45, -45, 27, 27, 39, 39, 55, 63, 63, 67, 86, 86, 87, 90, 101, 120, 120, 147, 163, 175, 277, 277, 294, 300, 306, 306, 306, 306, 524, 524, 582, 583, 665, 672, 672, 711]}, "dispersion_cm-1": {"(ζ, 0, 0)": {"ζ = 0": [-50, -50, 0, 0, 0, 48, 53, 57, 69, 75, 75, 89, 100, 102, 104, 114, 114, 134, 162, 182, 277, 292, 293, 301, 303, 306, 306, 307, 523, 523, 582, 583, 666, 672, 675, 692], "ζ = 1/2*": [-48, -43, 26, 37, 41, 44, 47, 60, 63, 72, 76, 83, 86, 91, 117, 119, 119, 129, 169, 173, 277, 285, 296, 297, 305, 306, 308, 308, 522, 527, 582, 582, 670, 675, 678, 682], "ζ = 1": [-45, -45, 27, 27, 39, 39, 55, 63, 63, 67, 86, 86, 87, 90, 101, 120, 120, 147, 163, 175, 277, 277, 294, 300, 306, 306, 306, 306, 524, 524, 582, 583, 665, 672, 672, 711]}, "(ζ, ζ, 0)": {"ζ = 0": [-50, -50, 0, 0, 0, 48, 53, 57, 69, 75, 75, 89, 100, 102, 104, 114, 114, 134, 162, 182, 277, 292, 293, 301, 303, 306, 306, 307, 523, 523, 582, 583, 666, 672, 675, 692], "ζ = 1/4*": [-46, -46, 13, 28, 29, 39, 53, 61, 62, 63, 84, 88, 90, 97, 114, 116, 118, 127, 165, 177, 279, 287, 294, 299, 303, 306, 307, 308, 522, 526, 582, 584, 669, 672, 673, 688], "ζ = 1/2": [-50, -41, -5, 29, 35, 44, 46, 59, 63, 70, 79, 83, 90, 98, 116, 117, 122, 125, 168, 170, 278, 283, 296, 298, 304, 305, 308, 308, 523, 530, 582, 583, 670, 672, 673, 684]}, "(0, 0, ζ)": {"ζ = 0": [-50, -50, 0, 0, 0, 48, 48, 53, 69, 75, 75, 89, 89, 104, 114, 114, 127, 134, 162, 182, 277, 277, 293, 301, 303, 306, 306, 306, 523, 523, 582, 583, 666, 672, 672, 711], "ζ = 1/2*": [-48, -48, 23, 23, 40, 40, 48, 54, 68, 71, 71, 86, 86, 102, 117, 118, 118, 140, 163, 179, 277, 277, 293, 300, 305, 306, 306, 306, 523, 523, 582, 583, 666, 672, 672, 711], "ζ = 1": [-45, -45, 27, 27, 39, 39, 55, 63, 63, 67, 86, 86, 87, 90, 101, 120, 120, 147, 163, 175, 277, 277, 294, 300, 306, 306, 306, 306, 524, 524, 582, 583, 665, 672, 672, 711]}}, "density_of_states": {"bin_width_cm-1": 40, "percent_of_modes": [8, 16, 15, 5, 6, 0, 3, 19, 0, 0, 0, 0, 0, 6, 6, 0, 8, 3], "percent_imaginary": 5.6}, "mean_frequency_cm-1": null, "zero_point_energy_meV_per_atom": null, "vibrational_entropy_J_per_K_mol_atoms": null, "isochoric_heat_capacity_J_per_K_mol_atoms": null}, "structure": {"cell": {"a": 6.203, "c": 12.261}, "sites": [["Cs", "4a", 0, 0, 0.25], ["Cu", "4d", 0, 0.5, 0], ["F", "16l", 0.1415, 0.6415, 0.1005]], "relaxed_in": "r²SCAN", "starting_structure": "a calculated one from the Materials Project"}, "ground_state": {"method": "r²SCAN", "program": "our DFT code", "energy_above_hull_meV_per_atom": 62, "magnetic_order": "none"}, "notes_on_the_results": {"notes": ["There are imaginary modes at 4 of the 4 wavevectors that were calculated. The lowest calculated mode is 50i cm⁻¹ at Γ. It has 95% of its kinetic energy on F. F moves furthest. So the crystal would distort at 0 K, unless zero-point motion prevents it. Heat can make such a structure stable, which harmonic phonons can't show.", "The sums over the modes don't count as values, since they need every mode to be real. With every imaginary mode, which is 5.6% of all, taken as a real one of the same size, the sums over the zone give a mean frequency of 248 cm⁻¹, a zero-point energy of 46.2 meV per atom, and at 298 K an entropy of 34.1 and a heat capacity of 21.1 J/(K·mol of atoms). The lowest gap in the spectrum runs from 147 to 162 cm⁻¹.", "The remaining notes are on the crystal's structure and ground state.", "The crystal lies 62 meV per atom above another structure of this formula, one from our own calculations in space group P4/mmm."]}, "run_times": {"this_property": ["Our DFT code, r²SCAN single point (12 atoms, 128 k-points): 16 s on 4 vCPUs (AMD EPYC).", "Our DFT code, r²SCAN single point, 27 runs: from 9 s (12 atoms, 128 k-points) to 25 s (24 atoms, 64 k-points) on 16 vCPUs (AMD EPYC), summing to 7.5 min.", "Our DFT code, r²SCAN DFPT permittivity and Born charges with their ground state (12 atoms, 75 k-points, further k-points of its own for the field's response): 11 s on 16 vCPUs (AMD EPYC).", "phonopy, phonon spectrum and thermal properties from given force constants (12 atoms): 4 s on 4 vCPUs (Intel Xeon).", "phonopy, phonon density of states from given force constants (12 atoms): 3 s on 4 vCPUs (Intel Xeon).", "phonopy, phonon dispersion from given force constants (12 atoms): 2 s on 4 vCPUs (Intel Xeon).", "Together these used 2.1 vCPU-hours."]}}